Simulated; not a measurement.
{"formula": "Zn2PdCl6", "space_group": "C2/c", "property": "spin–orbit splittings at the band edges", "method": {"name": "r²SCAN with spin–orbit coupling", "program": "dft", "known_error": "In our tests on 11 semiconductors with no atom heavier than tellurium, r²SCAN's split-off energies were typically 5% under the measured ones (in Carrier and Wei, arXiv:cond-mat/0403409), while its gaps are usually too narrow, and its spin splittings have had only one test against measurement (Sakano et al., arXiv:1205.3005)."}, "notes": ["The bands, and so the gap, were made self-consistent with spin–orbit coupling, with no atom moved.", "The crystal has an inversion, which with time reversal keeps every level twofold, so no band's spins are split.", "Coordinates of k are in the reciprocal axes of the conventional cell.", "The remaining notes are on the crystal's structure and ground state.", "In our tests on compounds of Rh, Ir, Pd, Pt or Au with oxygen or a halogen, the gap in r²SCAN+rVV10 was typically 30 to 50% narrower than HSE06's, which may itself be too wide."], "values": {"r²SCAN_gap_without_the_coupling_eV": 1.82, "r²SCAN_gap_with_the_coupling_eV": 1.78, "valence_top_at": "zone-boundary point k = (0.5, 0.5, −0.5)", "conduction_bottom_at": "near k = (0.5, 0, −0.5)", "valence_spin_splitting_meV": 0, "valence_spin_splitting_coefficient_α_eV_Å": 0, "conduction_spin_splitting_meV": 0, "conduction_spin_splitting_coefficient_α_eV_Å": 0}, "structure": {"cell": {"a": 14.368, "b": 10.018, "c": 6.855, "beta": 120.57}, "sites": [["Zn", "8f", 0.2293, 0.1017, 0.1867], ["Pd", "4e", 0, 0.673, 0.25], ["Cl", "8f", 0.0967, 0.3416, 0.5649], ["Cl", "8f", 0.1572, 0.3187, 0.097], ["Cl", "8f", 0.1453, 0.0302, 0.3798]], "relaxed_in": "r²SCAN+rVV10", "starting_structure": "a calculated one from the Alexandria database"}, "ground_state": {"method": "r²SCAN+rVV10", "program": "dft", "energy_above_hull_meV_per_atom": 50, "magnetic_order": "none"}, "notes_on_the_results": {"notes": ["Without the coupling, neither edge is a threefold level that lies clear of the other bands, so no split-off energy is given."]}, "run_times": {"this_property": ["r²SCAN single point (18 atoms, 24 k-points): 6 s on 4 vCPUs (AMD EPYC).", "r²SCAN single point (18 atoms, 105 k-points): 10 s on 16 vCPUs (Intel Xeon).", "r²SCAN single point with band energies, 2 runs (18 atoms, 24 k-points): 9 s (bands at 36 k-points) and 28 s (bands at 72 k-points) on 16 vCPUs (Intel Xeon).", "r²SCAN single point with band energies (18 atoms, 24 k-points, bands at 17 k-points): 10 s on 4 vCPUs (AMD EPYC).", "r²SCAN+SOC single point with band energies (18 atoms, 24 k-points, with a search for the band edges over many further k-points): 25 s on 16 vCPUs (Intel Xeon).", "Together these used 20 vCPU-minutes."]}}